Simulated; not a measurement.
{"formula": "Sb", "space_group": "R-3m", "property": "the elastic constants, and the bulk, shear and Young's moduli", "method": {"name": "small strains, starting from the crystal as relaxed in LAK", "program": "VASP 6.6.1", "run_in": "LAK", "as_run": ["VASP strained the relaxed crystal, in LAK."], "by_quantity": ["bulk modulus: LAK, Hill's mean"], "in_general": "The cell is strained slightly along each independent direction, its atoms are relaxed, and the elastic constants are read from the stresses, in the ground state's own method and magnetic order. The moduli are Hill's means for a dense polycrystal at 0 K. They say how a perfect crystal gives at first, and nothing of when it yields or breaks. Our DFT code, VASP or ABINIT gives the forces and stresses, and our own scripts fit the constants to them. Outside our DFT code they also relax the atoms, and they correct VASP's stress for its cutoff."}, "notes": ["VASP strained the relaxed crystal, in LAK."], "caution": "Some of these results are doubtful; see the notes after them.", "values": {"bulk_modulus_in_GPa": 17, "shear_modulus_in_GPa": 9, "Young's_modulus_in_GPa": 24}, "structure": {"cell": {"a": 4.351, "c": 13.716}, "sites": [["Sb", "6c", 0, 0, 0.2227]], "relaxed_in": "LAK", "starting_structure": "a measured one from the Crystallography Open Database"}, "notes_on_the_results": {"notes": ["Elastic constants in GPa (atoms relaxed under strains of about 2%, x along a and y in the plane of a and b): C₁₁ = 63.7, C₁₂ = 23.9, C₁₃ = 14.7, C₃₃ = 8.8, C₄₄ = 9.1, C₁₄ = −6.2.", "A polycrystal, by Hill's mean: bulk modulus 17.1 GPa, shear modulus 9.4 GPa, Young's modulus 23.8 GPa, Poisson's ratio 0.27. The crystal is so anisotropic that the mean is only a rough guide, since Reuss's and Voigt's bounds put the bulk modulus between 7.3 and 27.0 GPa and the shear modulus between 5.6 and 13.1 GPa."]}, "run_times": {"this_calculation": ["The learned potential PET-OMat, finite-difference Hessian to precondition DFT's relaxation, 4 runs (2 atoms): 7 to 8 s each on 4 vCPUs (Intel Xeon), summing to 31 s.", "VASP, LAK relaxation in a fixed cell for the elastic constants, 4 runs (2 atoms, 19×19×19 k-mesh): from 6.9 min (3 steps) to 20 min (4 steps) on 32 vCPUs, summing to 53 min.", "Together these used 28 vCPU-hours."]}}